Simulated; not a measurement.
{"formula": "SmHP4O12", "space_group": "P-1", "property": "orbital make-up of the electronic states", "method": {"name": "r²SCAN, with Löwdin's projections of the states", "program": "our DFT code", "known_error": "In our tests on 61 crystals, our DFT code and VASP agreed within 0.05 eV on a centre and 1 point on a share nine times in ten, but another choice of orbitals often changes a share by 10 to 60% of itself, and typically moves a centre by 0.1 eV, or by 0.3 for an early metal's d and 0.7 for a metal's p."}, "notes": ["Our DFT code projects the states on free atoms' orbitals, made orthogonal by Löwdin's method, and our own script averages over energy, so counts and shares are approximate.", "A shell's centre is the mean energy of the middle 80% of its filled states, over all its element's atoms, and its marks are the means around their 10% and 90% points. Its count includes its share of the bonds, so a formally empty shell has one too.", "What a shell has below the lowest energy that is counted, as in the 2s bands of N, O and F, is left out, so its count can be short.", "Energies are from the valence-band top, and states are counted down to −12 eV. A shell may have gaps between its marks, so its centre is a mean and needn't be a level. Weight in a distant band can pull a mark far out, and the centre too.", "The shares of the highest filled and the lowest empty state are means over any states that are degenerate with them. Those within 0.3 eV can differ, since a flatter band nearby can outweigh that state.", "The d shell of Sm is wide enough to take in part of the neighbours' states, so its weight in the filled states can be too high.", "The remaining notes are on the crystal's structure and ground state.", "Sm is calculated as trivalent, with its 4f electrons held in the core, so their moment and levels are left out. Its PAW file is pslibrary's, regenerated with an added f projector that was set by agreement with VASP.", "Sm's empty 4f level may really lie below the conduction band, and narrow the gap.", "The gap in r²SCAN is usually too narrow, unless a real 4f level lies inside it."], "caution": "Some of these results are doubtful; see the notes after them.", "values": {"filled_shells": {"Sm 5d": {"electrons_per_atom": 1.1, "centre_eV": -3.19, "lower_mark_eV": -5.5, "upper_mark_eV": -0.7}, "H 1s": {"electrons_per_atom": 0.4, "centre_eV": -7.41, "lower_mark_eV": -9.5, "upper_mark_eV": -3.8}, "P 3p": {"electrons_per_atom": 1.1, "centre_eV": -5.54, "lower_mark_eV": -9.8, "upper_mark_eV": -1.7}, "O 2p": {"electrons_per_atom": 5.0, "centre_eV": -2.66, "lower_mark_eV": -7.1, "upper_mark_eV": -0.3}}, "shares_within_0.3_eV_of_the_valence_band_top_percent": {"O 2p": 96, "P 3p": 1, "Sm 5d": 1, "the rest": 2}, "shares_within_0.3_eV_of_the_conduction_band_bottom_percent": {"O 2p": 5, "H 1s": 5, "Sm 5d": 2, "P 3p": 1, "the rest": 87}, "shares_of_the_highest_filled_state_percent": {"O 2p": 97, "P 3p": 1, "the rest": 2}, "shares_of_the_lowest_empty_state_percent": {"H 1s": 5, "O 2p": 4, "Sm 5d": 1, "the rest": 90}}, "structure": {"cell": {"a": 7.167, "b": 8.609, "c": 8.88, "alpha": 99.06, "beta": 112.3, "gamma": 106.53}, "sites": [["Sm", "2i", 0.0925, 0.2651, 0.2592], ["H", "2i", 0.4909, 0.8611, 0.7508], ["P", "2i", 0.0714, 0.3799, 0.6569], ["P", "2i", 0.2089, 0.1874, 0.8936], ["P", "2i", 0.3872, 0.7132, 0.4198], ["P", "2i", 0.4249, 0.8706, 0.1522], ["O", "2i", 0.055, 0.0222, 0.7619], ["O", "2i", 0.0979, 0.5616, 0.6972], ["O", "2i", 0.1614, 0.3435, 0.8373], ["O", "2i", 0.1665, 0.3149, 0.5505], ["O", "2i", 0.1818, 0.742, 0.4304], ["O", "2i", 0.1937, 0.8024, 0.0262], ["O", "2i", 0.2364, 0.2116, 0.0706], ["O", "2i", 0.3219, 0.5416, 0.3058], ["O", "2i", 0.4387, 0.2304, 0.4011], ["O", "2i", 0.4449, 0.9387, 0.8116], ["O", "2i", 0.4487, 0.2276, 0.9039], ["O", "2i", 0.4605, 0.8559, 0.3349]], "relaxed_in": "r²SCAN", "starting_structure": "a calculated one from the Materials Project"}, "ground_state": {"method": "r²SCAN", "program": "our DFT code", "energy_above_hull_meV_per_atom": 0, "magnetic_order_without_4f_moments": "none"}, "notes_on_the_results": {"notes": ["The rest of the states lies in shells that aren't named, such as most elements' outer s, or in no orbital, as between the atoms. At the conduction-band bottom it is so large that the named shells are a poor description. Most metals' empty p shells aren't projected on, so their neighbours' counts and shares take in part of that weight."]}, "run_times": {"this_property": ["Our DFT code, r²SCAN single point with density of states (36 atoms, 4×4×4 k-mesh, 441-point k-mesh for the density of states): 1.9 min on 16 vCPUs (AMD EPYC)."]}}